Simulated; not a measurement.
{"formula": "YMgSn", "space_group": "I4/mmm", "property": "plasma frequency and Fermi velocity", "method": {"name": "r²SCAN", "program": "The DFT code and BoltzTraP2 26.3.1", "known_error": "In our tests on 28 metals, its plasma frequencies missed the measured ones by 13% in the median and were mostly too high, most of all in the magnets Fe and FeSn, at 1.7 and 2.6 times the measured."}, "notes": ["BoltzTraP2 interpolated the bands from 161 irreducible k-points. The sums over the Fermi surface are at 300 K, without spin–orbit coupling. The plasma frequency is Drude's, unscreened. All electrons are taken to have one mean free path λ, which isn't calculated. Correlations that make electrons heavier are left out."], "caution": "The crystal's structure or ground state is in some doubt; see the notes after the results.", "values": {"plasma_frequency_eV": 2.95, "rms_fermi_velocity_1e5_m_per_s": 5.07, "resistivity_times_mean_free_path_1e-16_ohm_m2": 29.9, "lowest_plasma_frequency_eV": 2.05, "highest_plasma_frequency_eV": 3.31, "resistivity_times_mean_free_path_along_best_axis_1e-16_ohm_m2": 24.2, "resistivity_times_mean_free_path_along_worst_axis_1e-16_ohm_m2": 56.9}, "structure": {"cell": {"a": 4.396, "c": 15.887}, "sites": [["Y", "4e", 0, 0, 0.1663], ["Mg", "4c", 0, 0.5, 0], ["Sn", "4e", 0, 0, 0.3643]], "relaxed_in": "r²SCAN", "starting_structure": "a calculated one from the Alexandria database"}, "ground_state": {"method": "r²SCAN", "program": "dft", "energy_above_hull_meV_per_atom": 0, "magnetic_order": "none"}, "notes_on_the_results": {"notes": ["The plasma frequency is 3.31 eV in the ab plane and 2.05 along c, with a root mean square of 2.95. On their own k-mesh, these sums have 0.33 states per eV and atom at the Fermi level.", "The resistivity times λ is 24.2 × 10⁻¹⁶ Ω m² in the ab plane and 56.9 along c, with a harmonic mean of 29.9.", "The remaining notes are on the crystal's structure and ground state.", "Learned potentials relaxed some other structures of this formula and put them higher, and DFT didn't calculate them, so one may still be lower."]}, "run_times": {"this_property": ["r²SCAN single point with band energies, 2 runs (6 atoms, 400 k-points): 12 s (bands at 60 k-points) and 18 s (bands at 161 k-points) on 4 vCPUs (AMD EPYC).", "r²SCAN single point with band energies (6 atoms, 400 k-points, bands at 320 k-points): 12 s on 16 vCPUs (AMD EPYC).", "BoltzTraP2, band interpolation and Boltzmann transport, 2 runs (6 atoms, 5 bands): 3 s (60 irreducible k-points) and 3 s (161 irreducible k-points) on 4 vCPUs (Intel Xeon).", "Together these used 5.6 vCPU-minutes."]}}